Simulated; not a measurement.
{"formula": "SrGaTaO5", "space_group": "C2/c", "property": "point defect", "of": {"defect": "La on Sr's site"}, "method": {"name": "r²SCAN supercell at one k-point, searched from several starting structures in PBEsol, corrected for its size, and set against HSE06's band edges", "program": "VASP 6.6.1, with our DFT code for the band edges and the permittivity, and pydefect 0.10.1 for the correction"}, "notes": ["Charges from +1 to −1 were calculated, in a supercell of 80 atoms whose images lie 10.5 Å apart. There, at one mean-value k-point, away from Γ, VASP relaxed ten defect structures with PBEsol, and then, with r²SCAN, the best at each charge that the defect held. A relaxation stops, often at its first step in the second functional, once it is predicted to gain under 4 meV more in the first or 8 meV in the second, and that gain is counted. One that runs out of steps may have up to 50 meV left. The size correction (after Kumagai and Oba) uses a static permittivity of 13 to 38 by axis.", "Only the nearest neighbours are listed, so longer bonds may be left out. In such a compound of Ta, HSE06's gap may be too wide as well as too narrow, and the levels' depths err with it. The edges' error also passes into the formation energies of charged states, and of those with a shallow or localised carrier.", "The remaining notes are on the crystal's structure and ground state.", "In a wide-gap oxide of Ti, V, Nb, Ta, Mo or W, the gap in r²SCAN is typically 0 to 15% below the measured edge of absorption, by our tests."], "caution": "Some of these results are doubtful; see the notes after them.", "values": {"host_band_gap_eV": 5.22, "stable_charges": [1, 0], "further_charges_may_be_stable": true, "transition_levels": [{"charges": "+1/0", "above_valence_band_eV": 4.8, "below_conduction_band_eV": 0.42, "kind": "electron localised at the defect"}], "formation_energy_with_fermi_level_at_valence_band_top_eV": {"+1": -3.57, "0": 1.23}, "formation_energy_with_fermi_level_in_mid_gap_eV": -0.96, "growth_for_these_energies": {"favours_the_defect": "most", "chemical_potentials_from_elements_at_0_K_eV": {"La": -4.57, "Sr": -3.49}, "in_equilibrium_with": ["solid GaO from our own calculations", "solid LaTaO₄ from the Materials Project"]}, "unpaired_electrons": {"+1": 0, "0": 1}, "capture_of_a_carrier": {"charge_before": 0, "captures": "hole", "zero_phonon_line_eV": 4.8, "relaxation_energy_eV": 0.78, "mean_phonon_energy_meV": 86, "huang_rhys_factor": 9.0, "classical_barrier_to_nonradiative_capture_eV": 5.19, "emission_peak_if_radiative_eV": 4.02, "emission_width_at_300_K_eV": 0.63}}, "structure": {"cell": {"a": 6.912, "b": 9.239, "c": 7.482, "beta": 113.98}, "sites": [["Sr", "4e", 0, 0.3301, 0.25], ["Ga", "4e", 0, 0.6864, 0.25], ["Ta", "4a", 0, 0, 0], ["O", "4e", 0, 0.062, 0.25], ["O", "8f", 0.0961, 0.2008, 0.5999], ["O", "8f", 0.2003, 0.4402, 0.9129]], "relaxed_in": "r²SCAN", "starting_structure": "a calculated one from the Alexandria database"}, "ground_state": {"method": "r²SCAN", "program": "our DFT code", "energy_above_hull_meV_per_atom": 0, "magnetic_order": "none"}, "notes_on_the_results": {"notes": ["Aligned by the mean electrostatic potential, HSE06's valence-band top lies 0.74 eV below r²SCAN's, and its conduction-band bottom 0.34 eV above r²SCAN's, whose gap is 4.14 eV with the supercell's settings. These values leave out spin–orbit coupling, which narrows the ground state's gap by 0.05 eV. Unless it is said below, a deep level stays put while those edges move, so its depth changes by that edge's shift.", "At the level (+1/0) the electron is localised on a single Ta (one with 6 O neighbours). Its energy is taken from the orbital that it fills, in the distorted cell with that orbital empty, since r²SCAN would spread it out, and moves with the conduction-band bottom from r²SCAN to HSE06. It isn't known whether the defect can turn negative, since no starting structure put a second electron into the first one's distortion.", "At a charge of +1, it has 7 O at 2.43 to 2.63 Å, where Sr had 7 O at 2.48 to 2.70 Å. At a charge of 0 the defect has the localised electron. 63% of its orbital is on one Ta, with 9% on another Ta nearby. The first Ta's 6 bonds to O, of 1.94 to 2.05 Å, lengthen by between 0.01 and 0.08 Å.", "At a charge of 0 the defect can capture a hole from the valence-band top, which frees 4.80 eV. The atoms then move, by 1.5 amu^½ Å in mass-weighted distance, and give 0.78 eV to phonons, so the emission peaks at 4.02 eV. Of that relaxation, 0.36 eV is the correction for the cell's size, mostly for the ions' polarisation beyond it. The motion and its forces are only those within the cell. By the forces that set off that motion, the phonons' mean energy is 86 meV, and so the Huang–Rhys factor is 9.0. That makes the band 0.61 eV wide at half its height in the cold, and 0.63 eV at 300 K. The two states' parabolas cross 5.2 eV up, which is the classical barrier to capture without light. Any error in HSE06's gap passes into these energies. Stiff modes rule the phonons' mean energy, so the Huang–Rhys factor is a lower bound. The hole is taken from its band's edge, though by this method it first traps itself in this crystal, by 0.84 eV, which would lower the zero-phonon line by as much. In our tests in GaN, this method's emission peaks were 0.15 to 0.9 eV too low.", "Where La has a partly filled d or f shell, its levels are less sure, since r²SCAN misplaces such a shell. At a charge of −1 the extra electrons spread widely from each of the search's usual starting structures that settled in PBEsol, whose conduction band lies too low. So four distorted starting structures were relaxed again at a k-point where that band lies 0.18 eV higher. None gave a settled structure with those electrons localised in the gap. A DX centre isn't ruled out.", "O₂ is taken as no richer than at 1000 K and 1 bar, and all else is at 0 K. With the Fermi level less than 3.57 eV above the valence-band top its energy is below zero, so it would form until it had pushed the Fermi level back."], "on_the_method": {"known_error": "Twenty donors' levels were 0.15 eV from measured ones on average, but the seven deeper than 0.1 eV were 0.4 off and the worst 1.4; formation energies were 0.5 eV off for Schottky and Frenkel pairs, nearly all in halides, and a like calculation of neutral oxygen vacancies was 0.8 eV off."}}, "run_times": {"this_property": ["Our DFT code, r²SCAN single point (16 atoms, 45 k-points): 3 s on 4 vCPUs (AMD EPYC 9R05).", "Our DFT code, HSE06 single point with band energies (16 atoms, 24 k-points, bands at 1 k-point): 41 s on 16 vCPUs (AMD EPYC).", "Our DFT code, r²SCAN single point with band energies (16 atoms, 100 k-points, bands at 4 k-points): 12 s on 4 vCPUs (Intel Xeon 6975P-C).", "Our DFT code, r²SCAN DFPT Γ-point phonons, permittivity and Born charges with their ground state (16 atoms, 45 k-points, further k-points of its own for the field's response): 27 s on 16 vCPUs (AMD EPYC).", "pydefect, finite-size charge corrections, 15 runs: 2 to 3 s each on 4 vCPUs (AMD EPYC), summing to 38 s.", "Its runs, timed or not, include those on the perfect crystal, and any on an element, but not those behind its hull of competing phases."]}}